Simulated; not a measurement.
{"formula": "Sc3Se", "space_group": "Cmcm", "property": "magnetic ground state among collinear orders", "method": {"name": "r²SCAN", "program": "dft", "known_error": "On metals with no moment on V to Ni or in an f shell in our tests, it told rightly whether a magnet has a net moment or is an antiferromagnet in 4 of 7, gave moments to 7 of 18 that have no magnetic order, and made weak magnets' moments several times too large. Its competing phases and elements may have used one too. Put on one zero, their energies agreed within 0.13 meV per atom in nine of ten, but about one magnetic run in fifty ended in another state."}, "notes": ["The moments are spins alone, and a site's is that within a sphere whose radius is about 0.4 of its atom's shortest bond.", "A label such as Sc1 counts that element's sites, in the structure's order.", "r²SCAN can give a metal moments that are too large, or that the real one lacks, and can choose the wrong order."], "caution": "Some of these results are doubtful; see the notes after them.", "structure": {"cell": {"a": 3.63, "b": 10.995, "c": 8.538}, "sites": [["Sc", "4c", 0, 0.0649, 0.25], ["Sc", "8f", 0, 0.362, 0.0441], ["Se", "4c", 0, 0.7623, 0.25]], "relaxed_in": "r²SCAN", "starting_structure": "a calculated one from the Alexandria database"}, "values": {"magnetic_order": "antiferromagnetic", "kind_of_order_is_decided_in_this_method": false, "net_moment_μB_per_formula_unit": 0.0, "site_moments_μB": {"Sc1": [0.22, -0.22], "Sc2": [0.06, -0.06]}, "list_of_orders": [{"order": "the ground state's order (spins opposed in all of the Sc1–Sc1 pairs at 4.51 Å, none of the bridged Sc1–Sc1 pairs at 5.78 Å and all of the other Sc1–Sc1 pairs at 5.79 Å)", "energy_meV_per_magnetic_atom": -2.8}, {"order": "spins opposed in none of the Sc2–Sc2 pairs at 3.15 Å, half of the Sc1–Sc1 pairs at 4.51 Å, none of the Sc1–Sc2 pairs at 5.19 Å, none of the bridged Sc1–Sc1 pairs at 5.78 Å and half of the other Sc1–Sc1 pairs at 5.79 Å", "energy_meV_per_magnetic_atom": -1.1}, {"order": "parallel spins", "energy_meV_per_magnetic_atom": 0}, {"order": "spins opposed in all of the Sc1–Sc1 pairs at 4.51 Å, all of the bridged Sc1–Sc1 pairs at 5.78 Å and all of the other Sc1–Sc1 pairs at 5.79 Å", "energy_meV_per_magnetic_atom": 0.7}]}, "ground_state": {"method": "r²SCAN", "program": "dft", "energy_above_hull_meV_per_atom": 25}, "notes_on_the_results": {"notes": ["By their coarse meshes of k-points, the list's energies can be several meV off.", "The magnetic order is undecided, since the lowest states are too close to rank with confidence. One of them has a net moment of 0.7 μB per formula unit, and the values are for another. Spins are parallel out to 3.63 Å, and opposed in all of the Sc1–Sc1 pairs at 4.50 Å and in half at 5.79 Å. The spins form alternating (001) layers, 4.3 Å apart. The pairs that Se bridges at over 140° are Sc–Se–Sc at 5.79 Å (140°), all parallel.", "This is the lowest state found from 11 collinear starts. The list's distances and energies, per magnetic atom, are from rougher runs with fewer k-points, on the structure relaxed from parallel spins. With the two compared states relaxed and with the full k-points, this state lies 1.4 meV per magnetic atom below parallel spins. The list leaves out further states, from +3.8 up. The atoms that count as magnetic here are 1/3 of the Sc."]}}